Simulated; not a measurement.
{"formula": "Ag2CdO4", "space_group": "I4_1/a", "property": "point defect", "of": {"defect": "interstitial H"}, "method": {"name": "DD-RSH-CAM supercell at one k-point, with the atoms held where r²SCAN left them after a search in PBEsol, and corrected for its size", "program": "VASP 6.6.1, with our DFT code for the band gap and the permittivities, and pydefect 0.10.1 for the correction", "known_error": "This sort of defect wasn't checked systematically, but donors' levels deeper than 0.1 eV were 0.4 eV from measured ones on average, and anion vacancies' 0.2 eV."}, "notes": ["Charges from +1 to −1 were calculated, in a supercell of 70 atoms whose images lie 10.0 Å apart. There, at one mean-value k-point, away from Γ, VASP relaxed nine defect structures with PBEsol, and then, with r²SCAN, the best at each charge that the defect held. A relaxation stops, often at its first step in the second functional, once it is predicted to gain under 4 meV more in the first or 8 meV in the second, and that gain is counted. One that runs out of steps may have up to 50 meV left. The size correction (after Kumagai and Oba) uses a static permittivity of 11.9 to 16.8 by axis.", "Only its likeliest places were calculated, so a lower one may have been missed. Only the nearest neighbours are listed, so longer bonds may be left out.", "In our tests on nine oxides of Zn, Cd or main-group metals, DD-RSH-CAM's gap was always wider than the measured one, by 0.7 eV on average. So this gap may be too wide, and levels may lie nearer one edge or both than is given.", "The remaining notes are on the crystal's structure and ground state.", "The gap of an oxide of Zn, Cd, In or tetravalent Sn in r²SCAN is often half the real one."], "values": {"host_band_gap_eV": 2.57, "stable_charges": [1, 0], "further_charges_may_be_stable": true, "transition_levels": [{"charges": "+1/0", "above_valence_band_eV": 1.81, "below_conduction_band_eV": 0.76}]}, "structure": {"origin_choice": 2, "cell": {"a": 5.874, "c": 10.033}, "sites": [["Ag", "8c", 0, 0, 0], ["Cd", "4b", 0, 0.25, 0.625], ["O", "16f", 0.1541, 0.0503, 0.8245]], "relaxed_in": "r²SCAN", "starting_structure": "a guess, made by putting other elements into another crystal's structure, and relaxing or resizing it with learned potentials"}, "ground_state": {"method": "r²SCAN", "program": "our DFT code", "energy_above_hull_meV_per_atom": 0, "magnetic_order": "none"}, "notes_on_the_results": {"notes": ["VASP then ran DD-RSH-CAM on three of the defect's structures and on the perfect cell, with the atoms held. Those are the states that were stable in r²SCAN or might become so, and the hybrid hasn't tested any other charge. The valence-band top is the perfect cell's highest level, moved by r²SCAN's step from its k-point to the true top, and the gap of 2.6 eV is DD-RSH-CAM's by our DFT code. DD-RSH-CAM's share of exact exchange falls from 100% at short range to 11% at long range, which is the inverse of the crystal's electronic permittivity, and is half way between at 0.3 Å.", "As the Fermi level rises through the gap, the defect's charge goes from +1 to 0. (+1/0) lies 1.81 eV above the valence-band top and 0.76 eV below the conduction-band bottom. No negative state was found to be stable in the gap (but no starting structure put a second electron into the first one's distortion).", "Counting from the valence-band top, the study from r²SCAN's energies, in HSE06's gap of 2.2 eV, has (+1/0) at 1.70 eV. That puts (+1/0) 0.45 eV below HSE06's conduction-band bottom. That study's energy at a charge of 0 isn't plain r²SCAN's, whose self-interaction tends to spread a carrier. The trapped electron's energy is taken from its orbital, as calculated in the same structure without that carrier. Not all of that study's levels are settled.", "At a charge of +1, it has 1 O at 0.99 Å. At a charge of 0, with one unpaired electron and 59% of the atoms' spin on one Ag and one O, it has 1 O at 0.99 Å.", "With self-interaction taken out, the study in r²SCAN traps an electron 0.45 eV from the conduction-band bottom, at a charge of 0. Methods can differ by half an eV or more on such a carrier, even on one structure."]}, "run_times": {"this_property": ["Our DFT code, r²SCAN DFPT permittivity and Born charges with their ground state (14 atoms, 128 k-points, further k-points of its own for the field's response): 15 s on 16 vCPUs (AMD EPYC).", "Our DFT code, RPA@r²SCAN dielectric matrix at one q-point with its ground state (14 atoms, 4 k-points, 722 empty bands, 150 eV screening cutoff): 14 s on 16 vCPUs (AMD EPYC).", "Our DFT code, DD-RSH-CAM single point (14 atoms, 5×5×5 k-mesh): 71 s on 16 vCPUs (AMD EPYC).", "Our DFT code, DD-RSH-CAM's screened stand-in single point with band energies (14 atoms, 5×5×5 k-mesh, bands at 2 k-points): 2.1 min on 16 vCPUs (AMD EPYC).", "Our DFT code, r²SCAN single point (14 atoms, 4×4×4 k-mesh): 5 s on 4 vCPUs (AMD EPYC).", "Our DFT code, HSE06 single point with band energies (14 atoms, 5×5×5 k-mesh, bands at 2 k-points): 81 s on 16 vCPUs (AMD EPYC).", "Our DFT code, r²SCAN single point with band energies (14 atoms, 5×5×5 k-mesh, bands at 4 k-points): 9 s on 4 vCPUs (AMD EPYC).", "Our DFT code, r²SCAN DFPT Γ-point phonons, permittivity and Born charges with their ground state (14 atoms, 128 k-points, further k-points of its own for the field's response): 59 s on 16 vCPUs (AMD EPYC).", "pydefect, finite-size charge corrections, 17 runs: 2 to 4 s each on 4 vCPUs (AMD EPYC), summing to 44 s.", "Its runs, timed or not, include those on the perfect crystal, and the semilocal search for the defect's structures."]}}